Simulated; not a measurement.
{"formula": "KNaAs3", "space_group": "Fmmm", "property": "effective masses", "method": {"name": "r²SCAN+rVV10 without spin–orbit coupling or phonons, as the bare bands' conductivity masses, averaged over each edge's carriers at 300 K", "program": "The DFT code and BoltzTraP2 26.3.1"}, "notes": ["A carrier's mass is the harmonic mean over directions.", "The distance to the next band is the least at one k-point, among the states within 0.1 eV of the edge.", "Coordinates of k are in the reciprocal axes of the conventional cell."], "caution": "Some of these results are doubtful; see the notes after them.", "values": {"electron_mass_mₑ": 0.34, "electron_masses_by_direction_mₑ": {"along c": 0.18, "along a": 0.33, "along b": 2.4}, "electron_density_of_states_mass_mₑ": 0.46, "effective_density_of_conduction_states_at_300_K_per_cm3": 7.9e+18, "conduction_bottom_at": "zone-boundary point k = (0, 1, 0)", "distance_to_the_next_conduction_band_eV": 0.05, "hole_mass_mₑ": 0.54, "hole_masses_by_direction_mₑ": {"along a": 0.43, "along b": 0.44, "along c": 1.0}, "hole_density_of_states_mass_mₑ": 0.6, "effective_density_of_valence_states_at_300_K_per_cm3": 1.2e+19, "valence_top_at": "zone-boundary point k = (1, 0, 0)", "distance_to_the_next_valence_band_eV": 0.62}, "structure": {"cell": {"a": 8.908, "b": 9.316, "c": 12.985}, "sites": [["K", "8h", 0, 0.2346, 0], ["Na", "8f", 0.25, 0.25, 0.25], ["As", "8i", 0, 0, 0.3112], ["As", "16n", 0.2299, 0, 0.408]], "relaxed_in": "r²SCAN+rVV10", "starting_structure": "a calculated one from the Open Quantum Materials Database"}, "ground_state": {"method": "r²SCAN+rVV10", "program": "dft", "energy_above_hull_meV_per_atom": 23, "magnetic_order": "none"}, "notes_on_the_results": {"notes": ["The gap of these bands, 0.14 eV, is well under HSE06's with spin–orbit coupling, 0.32, so a light band's mass is probably too light.", "The remaining notes are on the crystal's structure and ground state.", "In r²SCAN+rVV10, a gap as narrow as this crystal's is often half the real one, or less."], "on_the_method": {"known_error": "These bands' gap is far from HSE06's, which our tests don't cover, and a light band's mass can then be off by a factor of two or more."}}, "run_times": {"this_property": ["r²SCAN+rVV10 single point with band energies, 6 runs (10 atoms, 96 k-points): from 8 s (bands at 45 k-points) to 31 s (bands at 253 k-points) on 16 vCPUs, summing to 1.8 min.", "BoltzTraP2, band interpolation and Boltzmann transport (10 atoms, 3 bands, 736 irreducible k-points): 14 s on 4 vCPUs (Intel Xeon).", "Together these used 29 vCPU-minutes."]}}